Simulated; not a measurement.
{"formula": "BaPt2SnSb", "space_group": "P2_1/m", "property": "Mössbauer parameters", "of": {"nucleus": "119Sn"}, "method": {"name": "r²SCAN", "program": "dft", "known_error": "In our tests its isomer shifts missed 27 measured ones by 0.12 mm/s on average, and its splittings were typically a quarter off, and too large for tin(II)."}, "notes": ["The parameters are for atoms at rest. Velocities are for the γ ray of 23.87 keV. The splitting has the sign of eQVzz, for the excited level's tabulated quadrupole moment Q of −132 mb (Stone, IAEA, INDC(NDS)-0833, 2021).", "The isomer shift is against CaSnO₃ or SnO₂, from the density at the nucleus by a straight line that is fitted to the measured shifts of 27 sites. How well it ranks similar crystals hasn't been tested.", "Spin–orbit coupling is left out, which can move the gradients at and beside Pt, Sn and Sb. In our tests it moved some heavy elements' by next to nothing, and Bi's in Bi₂Se₃ by over half."], "structure": {"cell": {"a": 4.775, "b": 4.713, "c": 10.746, "beta": 91.37}, "sites": [["Ba", "2e", 0.2416, 0.25, 0.2453], ["Pt", "2e", 0.2582, 0.25, 0.6248], ["Pt", "2e", 0.806, 0.25, 0.0028], ["Sn", "2e", 0.752, 0.25, 0.5003], ["Sb", "2e", 0.2891, 0.25, 0.8793]], "relaxed_in": "r²SCAN", "starting_structure": "a calculated one from the Open Quantum Materials Database"}, "values": {"sites": {"Sn": {"isomer_shift_mm_per_s": 1.81, "quadrupole_splitting_mm_per_s": 0.89, "Vzz_1e21_V_per_m2": -10.7, "asymmetry": 0.21, "Vzz_axis": "along c"}}}, "ground_state": {"method": "r²SCAN", "program": "dft", "energy_above_hull_meV_per_atom": 3, "magnetic_order": "none"}, "notes_on_the_results": {"notes": ["By Löwdin's projections, Sn's valence shell holds 1.40 s and 2.66 p electrons, of which the p orbital along the axis of Vzz holds 1.00 electrons, and the two across it 0.83 each on average. These counts move charge from anions to cations, so they compare only between sites with like neighbours, and to about 0.03 electron. In our tests an imbalance of under 0.2 electron followed the gradient poorly. In a few test crystals an s electron was worth about +3.6 mm/s of shift, and a p electron −0.4."]}, "run_times": {"this_property": ["r²SCAN single point with electric field gradients, 2 runs (10 atoms): 20 s (756 k-points) and 40 s (1,620 k-points) on 16 vCPUs (AMD EPYC).", "r²SCAN single point (10 atoms, 384 k-points): 22 s on 16 vCPUs (AMD EPYC).", "Together these used 22 vCPU-minutes."]}}